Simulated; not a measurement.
{"series": "A molecule breaks one of a surface atom's bonds (the etchant: HX; the proton's relay: none; the surface: Si(100)-(2×1), with one X on each dimer atom; the site: 1; the bond: to *SiX (a dimer bond); the atom's end groups: X; the atom's bonds to the solid: 3; the O atoms in its back bonds: 1)", "what_changes": "the halogen X", "about": "These values are gathered from the members' own records, and the series may have further members that aren't given here. A pair of members is compared in the methods that have both. The methods disagree on it if two put it in opposite orders, each by more than any stated margin, and it's otherwise too close to tell if one is within that margin. Signs are counted likewise. A percentage is null where the mean size is within the margin. Agreement between methods doesn't show that they're right.", "quantities": [{"quantity": "the adsorption energy, in eV", "methods_and_checks": [{"for": ["F"], "about": "Plane-wave PAW DFT on slabs in VASP 6.6.1, with no zero-point terms. A learned potential proposed the structures, r²SCAN+rVV10 converged them, and any other method is a single point on those. Where 17 saddles from the same search were set against experiments, mostly for small molecules on silicon and metals, r²SCAN+rVV10's energy from the gas was off by 0.38 eV on average (70% of their mean size), and too low in 16. Against seven measured activation energies of eliminations from silanes, halodisilanes and germanes in the gas, r²SCAN+rVV10 with zero-point terms was off by 0.18 eV on average (8%), and missed our mark on the changes between like reactions (0.28 eV off, or about 100% of their mean size). On those molecules ωB97M-V (7%) and CCSD(T) (5%) met our marks. The highest step of one atom's removal didn't predict the measured activation energies of eight whole etches of Si and SiO₂, and missed our mark. Three of those, all by halogens or their atoms, had a stage for which no path to a stable product was found, and the other five were off by 0.8 eV on average (about 80%). These checks, and any counts of repeated searches, are from calculations in our DFT code, another code. The quickest 26 of 28 steps that were searched afresh in both codes had the same sort of outcome, though in one a search found only a part of the path. Their r²SCAN+rVV10 barriers and other energies differed by a mean 0.018 eV (under 2%), and by at most 0.05 eV but for two reaction energies (0.13 and 0.28 eV), whose searches probably found different products. The other 2 weren't compared. RPBE has no dispersion term, so can put a state that dispersion binds, as it does a large adsorbed molecule, far too high. The methods' agreement is therefore also counted without it. A value “on a cluster” is a hybrid's on the slab, corrected to the named method on a cluster that is cut from it, and so isn't independent of that hybrid's."}, {"for": ["Cl"], "about": "Plane-wave PAW DFT on slabs in VASP 6.6.1, with no zero-point terms. A learned potential proposed the structures, r²SCAN+rVV10 converged them, and any other method is a single point on those. Where 17 saddles from the same search were set against experiments, mostly for small molecules on silicon and metals, r²SCAN+rVV10's energy from the gas was off by 0.38 eV on average (70% of their mean size), and too low in 16. Against seven measured activation energies of eliminations from silanes, halodisilanes and germanes in the gas, r²SCAN+rVV10 with zero-point terms was off by 0.18 eV on average (8%), and missed our mark on the changes between like reactions (0.28 eV off, or about 100% of their mean size). On those molecules ωB97M-V (7%) and CCSD(T) (5%) met our marks. The highest step of one atom's removal didn't predict the measured activation energies of eight whole etches of Si and SiO₂, and missed our mark. Three of those, all by halogens or their atoms, had a stage for which no path to a stable product was found, and the other five were off by 0.8 eV on average (about 80%). These checks, and any counts of repeated searches, are from calculations in our DFT code, another code. The quickest 26 of 28 steps that were searched afresh in both codes had the same sort of outcome, though in one a search found only a part of the path. Their r²SCAN+rVV10 barriers and other energies differed by a mean 0.018 eV (under 2%), and by at most 0.05 eV but for two reaction energies (0.13 and 0.28 eV), whose searches probably found different products. The other 2 weren't compared. RPBE has no dispersion term, so can put a state that dispersion binds, as it does a large adsorbed molecule, far too high. The methods' agreement is therefore also counted without it."}], "members": [{"member": "F", "r²SCAN+rVV10": -0.47, "CCSD(T) on a cluster": -0.35, "HSE06-D3(BJ)": -0.36, "rev-vdW-DF2": -0.39, "RPBE": -0.02, "ωB97M-V on a cluster": -0.38}, {"member": "Cl", "r²SCAN+rVV10": -0.16, "HSE06-D3(BJ)": -0.17, "rev-vdW-DF2": -0.15, "RPBE": 0.04}], "agreement": {"margin": 0.03, "all methods but CCSD(T) on a cluster and RPBE and ωB97M-V on a cluster": {"on_each_member's_sign": {"agree": 2, "disagree": 0}, "on_each_pair's_order": {"agree": 1, "disagree": 0}}, "all methods": {"on_each_member's_sign": {"agree": 0, "disagree": 1, "too_close_to_tell": 1}, "on_each_pair's_order": {"agree": 1, "disagree": 0}}, "HSE06-D3(BJ) against r²SCAN+rVV10": {"on_each_member's_sign": {"agree": 2, "disagree": 0}, "on_each_pair's_order": {"agree": 1, "disagree": 0}, "mean_difference": 0.05, "mean_absolute_difference_as_percent_of_the_mean_size": 19.0, "mean_absolute_difference_in_changes_between_members_as_percent_of_their_mean_size": 38.7}, "rev-vdW-DF2 against r²SCAN+rVV10": {"on_each_member's_sign": {"agree": 2, "disagree": 0}, "on_each_pair's_order": {"agree": 1, "disagree": 0}, "mean_difference": 0.045, "mean_absolute_difference_as_percent_of_the_mean_size": 14.3, "mean_absolute_difference_in_changes_between_members_as_percent_of_their_mean_size": 22.6}, "RPBE against r²SCAN+rVV10": {"on_each_member's_sign": {"agree": 0, "disagree": 1, "too_close_to_tell": 1}, "on_each_pair's_order": {"agree": 1, "disagree": 0}, "mean_difference": 0.325, "mean_absolute_difference_as_percent_of_the_mean_size": 103.2, "mean_absolute_difference_in_changes_between_members_as_percent_of_their_mean_size": 80.6}}}, {"quantity": "the reaction energy, in eV", "methods_and_checks": [{"for": ["F"], "about": "Plane-wave PAW DFT on slabs in VASP 6.6.1, with no zero-point terms. A learned potential proposed the structures, r²SCAN+rVV10 converged them, and any other method is a single point on those. Where 17 saddles from the same search were set against experiments, mostly for small molecules on silicon and metals, r²SCAN+rVV10's energy from the gas was off by 0.38 eV on average (70% of their mean size), and too low in 16. Against seven measured activation energies of eliminations from silanes, halodisilanes and germanes in the gas, r²SCAN+rVV10 with zero-point terms was off by 0.18 eV on average (8%), and missed our mark on the changes between like reactions (0.28 eV off, or about 100% of their mean size). On those molecules ωB97M-V (7%) and CCSD(T) (5%) met our marks. The highest step of one atom's removal didn't predict the measured activation energies of eight whole etches of Si and SiO₂, and missed our mark. Three of those, all by halogens or their atoms, had a stage for which no path to a stable product was found, and the other five were off by 0.8 eV on average (about 80%). These checks, and any counts of repeated searches, are from calculations in our DFT code, another code. The quickest 26 of 28 steps that were searched afresh in both codes had the same sort of outcome, though in one a search found only a part of the path. Their r²SCAN+rVV10 barriers and other energies differed by a mean 0.018 eV (under 2%), and by at most 0.05 eV but for two reaction energies (0.13 and 0.28 eV), whose searches probably found different products. The other 2 weren't compared. RPBE has no dispersion term, so can put a state that dispersion binds, as it does a large adsorbed molecule, far too high. The methods' agreement is therefore also counted without it. A value “on a cluster” is a hybrid's on the slab, corrected to the named method on a cluster that is cut from it, and so isn't independent of that hybrid's."}, {"for": ["Cl"], "about": "Plane-wave PAW DFT on slabs in VASP 6.6.1, with no zero-point terms. A learned potential proposed the structures, r²SCAN+rVV10 converged them, and any other method is a single point on those. Where 17 saddles from the same search were set against experiments, mostly for small molecules on silicon and metals, r²SCAN+rVV10's energy from the gas was off by 0.38 eV on average (70% of their mean size), and too low in 16. Against seven measured activation energies of eliminations from silanes, halodisilanes and germanes in the gas, r²SCAN+rVV10 with zero-point terms was off by 0.18 eV on average (8%), and missed our mark on the changes between like reactions (0.28 eV off, or about 100% of their mean size). On those molecules ωB97M-V (7%) and CCSD(T) (5%) met our marks. The highest step of one atom's removal didn't predict the measured activation energies of eight whole etches of Si and SiO₂, and missed our mark. Three of those, all by halogens or their atoms, had a stage for which no path to a stable product was found, and the other five were off by 0.8 eV on average (about 80%). These checks, and any counts of repeated searches, are from calculations in our DFT code, another code. The quickest 26 of 28 steps that were searched afresh in both codes had the same sort of outcome, though in one a search found only a part of the path. Their r²SCAN+rVV10 barriers and other energies differed by a mean 0.018 eV (under 2%), and by at most 0.05 eV but for two reaction energies (0.13 and 0.28 eV), whose searches probably found different products. The other 2 weren't compared. RPBE has no dispersion term, so can put a state that dispersion binds, as it does a large adsorbed molecule, far too high. The methods' agreement is therefore also counted without it."}], "members": [{"member": "F", "r²SCAN+rVV10": -2.04, "CCSD(T) on a cluster": -1.99, "HSE06-D3(BJ)": -1.77, "rev-vdW-DF2": -1.76, "RPBE": -1.28, "ωB97M-V on a cluster": -2.02}, {"member": "Cl", "r²SCAN+rVV10": -0.62, "HSE06-D3(BJ)": -0.57, "rev-vdW-DF2": -0.52, "RPBE": 0.36}], "agreement": {"margin": 0.03, "all methods but CCSD(T) on a cluster and RPBE and ωB97M-V on a cluster": {"on_each_member's_sign": {"agree": 2, "disagree": 0}, "on_each_pair's_order": {"agree": 1, "disagree": 0}}, "all methods": {"on_each_member's_sign": {"agree": 1, "disagree": 1}, "on_each_pair's_order": {"agree": 1, "disagree": 0}}, "HSE06-D3(BJ) against r²SCAN+rVV10": {"on_each_member's_sign": {"agree": 2, "disagree": 0}, "on_each_pair's_order": {"agree": 1, "disagree": 0}, "mean_difference": 0.16, "mean_absolute_difference_as_percent_of_the_mean_size": 12.0, "mean_absolute_difference_in_changes_between_members_as_percent_of_their_mean_size": 15.5}, "rev-vdW-DF2 against r²SCAN+rVV10": {"on_each_member's_sign": {"agree": 2, "disagree": 0}, "on_each_pair's_order": {"agree": 1, "disagree": 0}, "mean_difference": 0.19, "mean_absolute_difference_as_percent_of_the_mean_size": 14.3, "mean_absolute_difference_in_changes_between_members_as_percent_of_their_mean_size": 12.7}, "RPBE against r²SCAN+rVV10": {"on_each_member's_sign": {"agree": 1, "disagree": 1}, "on_each_pair's_order": {"agree": 1, "disagree": 0}, "mean_difference": 0.87, "mean_absolute_difference_as_percent_of_the_mean_size": 65.4, "mean_absolute_difference_in_changes_between_members_as_percent_of_their_mean_size": 15.5}}}]}